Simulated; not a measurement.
{"reaction": "[Hf(H₃SiO₄)(OH)₅]²⁻ + H₄SiO₄ ⇌ [Hf(H₃SiO₄)₂(OH)₄]²⁻ + H₂O", "what": "Exchange of hydroxide, oxide or water for H₄SiO₄, to give Hf(IV) with 2 × silicate, at a net charge of −2", "ligand": {"name": "silicate", "as_a_neutral_molecule": "H₄SiO₄", "SMILES_without_its_movable_protons,_and_with_its_donors_numbered": "[O-:1][Si]([O-:2])([O-:3])[O-:4]"}, "about": "An equilibrium in water at 25 °C and infinite dilution, of the sort that decides what wet etches, cleans and polishes dissolve and keep in solution. A complex here has one central atom, and is given in its lowest form found, with whatever number of bound waters that has. Ions and ligands are crossed to fill series, so many of these species would really precipitate, polymerise or react further, or form too slowly to be seen, and none of that is considered.", "series": ["Exchange of hydroxide, oxide or water for H₄SiO₄, to give M(IV) with 2 × silicate, at a net charge of −2", "Exchange of hydroxide, oxide or water for L, with a charge of 0, to give Hf(IV) with 2 × L, at a net charge of −2", "Exchange of hydroxide, oxide or water for H₄SiO₄, to give Hf(IV) with n × silicate, at a net charge of −2", "Exchange of hydroxide, oxide or water for H₄SiO₄, to give Hf(IV) with 2 × silicate, at a net charge of q"], "method": {"solvent": "There are two models of the water, both inside a continuum. The fuller one gives each solute 12 explicit outer waters, beyond any that are bound to its centre. The other has no outer waters. The continuum has no hydrogen bonds, and hydrates small or highly charged ions too weakly, so without outer waters a reaction that neutralises charge is often too favourable by many powers of ten.", "structures": "The learned potential OrbMol-v2, with a cheap continuum and corrections from DFT, searched the number of bound waters, the donors, the protons' places, the shape and the conformation. The lowest forms were then relaxed in B3LYP-D4 by PySCF, in C-PCM water with SMD's radii, with def2-SVP on H to F, def2-TZVP on heavier atoms (less the main groups' f functions), and diffuse functions on N, chalcogens and halogens. They were ranked by their free energy in ωB97M-V, the main method, less 8 kJ/mol for each bound water, which is our estimate of its gain from outer waters. The lowest was given outer waters, as were any close second and any likely form with one or two more bound waters, which may last only among outer ones. The lowest of those was then taken, by that method and the potential's vibrations, or by DFT's own where those were in doubt. It's used in every method. The model with no outer waters uses the form from which that cluster was begun, which needn't be its own lowest. Except under its clusters, a species is described below as it is with no outer waters.", "outer_waters": "The learned potential searched about 250 arrangements of the outer waters on that form, and B3LYP-D4 relaxed the whole of the likeliest cluster in which the solute keeps its protons and ligands. Its vibrations are from one-sided differences of DFT's forces, less the potential's estimate of their anharmonic error. A solute X has the chemical potential of X(H₂O)₁₂, less that of (H₂O)₁₂ at a twelfth of the liquid's concentration. One minimum so stands for the liquid's many arrangements. Bound waters may come off as it relaxes, which leaves more than 12 outer ones, and those further ones are subtracted at water's own chemical potential. The solute's conformation isn't searched again among the waters, so it may keep an inner hydrogen bond that they would really open. A free ligand, or an ion with only water's ligands, usually has the mean of two or three independent searches. Any CCSD(T) value with outer waters is ωB97M-V's, plus what CCSD(T) changes in the reaction without them, in which each proton is for this counted as H₃O⁺ less H₂O. There is none if a species has another form among the waters.", "free_energies": "All methods share the terms for nuclear motion: a rigid rotor with B3LYP-D4's unscaled harmonic vibrations, from differences of its forces, with Grimme's free-rotor entropy for modes under about 100 cm⁻¹. Small imaginary wavenumbers, which waters' nearly free turns often give, count as real. The terms include the spin's multiplicity and the symmetry number, which for a complex and its clusters is that of its donors on the nearest ideal polyhedron, halved if it's chiral and its ligand isn't. A linear complex has the whole molecule's, if that is larger. Other forms, conformers and orbital degeneracy aren't counted. Solutes are at 1 mol/L, and water is the pure liquid.", "stand_ins": "So it searched again, with a closed-shell element standing in for the centre, for the forms and outer waters of [Hf(H₃SiO₄)(OH)₅]²⁻, and for the forms and outer waters of [Hf(H₃SiO₄)₂(OH)₄]²⁻. DFT relaxed both results with the real element, and the second was taken if it was clearly lower or a new form.", "energies": "Final energies are single points by PySCF, in the def2-TZVPD basis with density fitting, in SMD's continuum of water at 25 °C, with SMD18's radii for Br and I and at least 2 Å for each metal. Elements past Kr have def2's scalar-relativistic core potentials, and there is no other relativity, no spin–orbit coupling and no counterpoise correction. The second continuum is C-PCM, with 1.2 times the van der Waals radii (1.32 Å for H, and at least 2.4 Å for metals) and no surface tensions. The values in a vacuum are on the same structures. There most ions with two or more negative charges don't bind their last electrons, which only the basis holds in.", "water": "With outer waters, a water molecule's chemical potential is the step from (H₂O)₁₂ to (H₂O)₁₃, by the means of about 16 searches of each. Without them, it's that of one molecule in the continuum, at 55.34 mol/L.", "properties": "Charges, spins and Wiberg's bond orders are of ωB97M-V's orbitals in SMD, in intrinsic atomic orbitals that are built on the free atoms' Hartree–Fock orbitals. The frontier levels are that calculation's too, where the lowest empty one is often a diffuse state, and the dipole is about the centre of mass.", "tests": "Of 464 species that were searched again with twice the starts, 13 came out over 14 kJ/mol lower with outer waters, which is 2.5 powers of ten in a constant, and 13 as much higher. The largest fall was 25 kJ/mol. Of 925 searches of outer waters on ions that had several, 1 ended over 25 kJ/mol above their middle one, or the lower of two. Such a stray is left out, but wouldn't be noticed in a complex with a ligand, which nearly always has only one. In 189 reactions with no outer waters, ωB97M-V/def2-QZVPPD was 2.9 kJ/mol from the main method on average (4.2% of their free energies' mean size). In 189 reactions with no outer waters, ωB97M-V by Psi4 was 0.9 kJ/mol from the main method on average (1.3% of their free energies' mean size).", "runs": "The runs below include those on rival forms, whose warnings needn't apply to the forms that are used."}, "results": [{"model": "with 12 outer waters", "equation": "[Hf(H₃SiO₄)(OH)₅]²⁻ + H₄SiO₄ ⇌ [Hf(H₃SiO₄)₂(OH)₄]²⁻ + H₂O", "known_error": "We found too few measured constants of this sort to check it. As a rough guide, this is the check of our binding constants. Against 553 binding constants that were measured, or follow from measured constants, ωB97M-V's values with 12 outer waters were 2.5 powers of ten off on average (50% of their mean size), with a mean error of +1.8.", "scatter": "Independent searches of one solute's outer waters scatter by about 6 kJ/mol, which here is a standard deviation of about 1.5 in the value.", "log₁₀ K of exchange": {"ωB97M-V": 5.3, "PBE0-D3(BJ)": 4.8, "r²SCAN-D4": 4.0}, "agreement": "The 3 methods agree in sign, and span 1.3, or 25% of ωB97M-V's value. They share the structures and the model of the water, whose errors aren't in that spread."}, {"model": "with no outer waters", "equation": "[Hf(H₃SiO₄)(OH)₅]²⁻ + H₄SiO₄ ⇌ [Hf(H₃SiO₄)₂(OH)₄]²⁻ + H₂O", "known_error": "We found too few measured constants of this sort to check it. As a rough guide, this is the check of our binding constants. Against 553 binding constants that were measured, or follow from measured constants, ωB97M-V's values with no outer waters were 9.3 powers of ten off on average (185% of their mean size), with a mean error of +9.3.", "log₁₀ K of exchange": {"ωB97M-V": 7.0, "PBE0-D3(BJ)": 7.6, "r²SCAN-D4": 7.6, "LC-ωPBE-D3(BJ)": 7.5}, "agreement": "The 4 methods agree in sign, and span 0.6, or 9% of ωB97M-V's value. They share the structures and the model of the water, whose errors aren't in that spread.", "in_another_continuum": {"ωB97M-V in C-PCM": 8.5}}], "free_energy's_parts_kJ_per_mol": {"ωB97M-V energy in a vacuum": -154.4, "ωB97M-V SMD solvation": 79.4, "B3LYP-D4 nuclear motion, with spin and symmetry": 35.1, "total with no outer waters": -39.9, "ωB97M-V change to the model with outer waters": 9.9, "total with 12 outer waters": -30.1}, "species": [{"species": "[Hf(H₃SiO₄)(OH)₅]²⁻", "spin": "singlet", "coordination_number": 6, "shape": "octahedral", "opposite_each_other": ["O of H₃SiO₄ and OH", "OH and OH", "OH and OH"], "bonds_to_the_centre": [{"donor": "O of H₃SiO₄", "B3LYP-D4_lengths_Å": [2.126], "ωB97M-V_bond_orders": [0.57]}, {"donor": "OH", "B3LYP-D4_lengths_Å": [2.09, 2.095, 2.096, 2.139, 2.155], "ωB97M-V_bond_orders": [0.68, 0.66, 0.67, 0.58, 0.54]}], "ωB97M-V_charges_e": {"Hf": 1.64, "H₃SiO₄": -0.83, "OH, on average": -0.56}, "the_ligands'_movable_protons_are_on": {"O": 3}, "most_positive_proton": {"on": "O", "ωB97M-V_charge_e": 0.415, "B3LYP-D4_bond_length_Å": 0.968}, "ωB97M-V_levels_eV": {"highest filled": -9.882, "lowest empty": 0.755}, "ωB97M-V_dipole_D": 6.65, "ωB97M-V_SMD_solvation_energy_kJ_per_mol": -838.8, "B3LYP-D4_zero_point_energy_kJ_per_mol": 283.3, "symmetry_number": 4, "searched": {"relaxations by the learned potential": 880, "constitutions ranked by DFT": 86, "forms that DFT began to relax": 23}, "other_forms": [{"form": "[Hf(H₂SiO₄)(OH)₄]²⁻", "spin": "singlet", "shape": "octahedral", "donors": {"O of H₂SiO₄": 2, "OH": 4}, "the_ligands'_movable_protons_are_on": {"O": 2}, "free_energy_above_it_with_no_outer_waters_kJ_per_mol": {"ωB97M-V": 16.3, "PBE0-D3(BJ)": 16.4, "r²SCAN-D4": 20.0, "LC-ωPBE-D3(BJ)": 13.0}}], "its_clusters_with_outer_waters": [{"hydrogen_bonds_given_to_the_outer_waters": 5, "hydrogen_bonds_taken_from_them": 10, "ωB97M-V_charge_on_them_e": -0.57, "B3LYP-D4_bonds_to_the_centre_Å": {"O of H₃SiO₄": [2.125], "OH": [2.081, 2.113, 2.12, 2.12, 2.154]}, "ωB97M-V_chemical_potential_less_that_with_no_outer_waters_kJ_per_mol": -36.0}]}, {"species": "H₄SiO₄", "spin": "singlet", "the_ligands'_movable_protons_are_on": {"O": 4}, "most_positive_proton": {"on": "O", "ωB97M-V_charge_e": 0.428, "B3LYP-D4_bond_length_Å": 0.969}, "ωB97M-V_most_negative_donor's_charge_e": -0.92, "ωB97M-V_levels_eV": {"highest filled": -11.719, "lowest empty": 0.585}, "ωB97M-V_dipole_D": 0.04, "ωB97M-V_SMD_solvation_energy_kJ_per_mol": -61.8, "B3LYP-D4_zero_point_energy_kJ_per_mol": 146.7, "symmetry_number": 2, "searched": {"relaxations by the learned potential": 176, "constitutions ranked by DFT": 1, "forms that DFT began to relax": 5}, "its_clusters_with_outer_waters": [{"hydrogen_bonds_given_to_the_outer_waters": 4, "hydrogen_bonds_taken_from_them": 5, "ωB97M-V_charge_on_them_e": 0.13, "ωB97M-V_chemical_potential_less_that_with_no_outer_waters_kJ_per_mol": 3.9}, {"hydrogen_bonds_given_to_the_outer_waters": 4, "hydrogen_bonds_taken_from_them": 5, "ωB97M-V_charge_on_them_e": 0.13, "ωB97M-V_chemical_potential_less_that_with_no_outer_waters_kJ_per_mol": 3.7}, {"hydrogen_bonds_given_to_the_outer_waters": 4, "hydrogen_bonds_taken_from_them": 5, "ωB97M-V_charge_on_them_e": 0.12, "ωB97M-V_chemical_potential_less_that_with_no_outer_waters_kJ_per_mol": 6.5}]}, {"species": "[Hf(H₃SiO₄)₂(OH)₄]²⁻", "spin": "singlet", "coordination_number": 6, "shape": "octahedral", "opposite_each_other": ["O of H₃SiO₄ and OH", "O of H₃SiO₄ and OH", "OH and OH"], "bonds_to_the_centre": [{"donor": "O of H₃SiO₄", "B3LYP-D4_lengths_Å": [2.114, 2.157], "ωB97M-V_bond_orders": [0.59, 0.52]}, {"donor": "OH", "B3LYP-D4_lengths_Å": [2.061, 2.067, 2.115, 2.195], "ωB97M-V_bond_orders": [0.74, 0.73, 0.61, 0.47]}], "ωB97M-V_charges_e": {"Hf": 1.65, "H₃SiO₄, on average": -0.78, "OH, on average": -0.52}, "the_ligands'_movable_protons_are_on": {"O": 6}, "most_positive_proton": {"on": "O", "ωB97M-V_charge_e": 0.417, "B3LYP-D4_bond_length_Å": 0.968}, "ωB97M-V_levels_eV": {"highest filled": -10.11, "lowest empty": 0.645}, "ωB97M-V_dipole_D": 7.81, "ωB97M-V_SMD_solvation_energy_kJ_per_mol": -790.4, "B3LYP-D4_zero_point_energy_kJ_per_mol": 381.2, "symmetry_number": 2, "searched": {"relaxations by the learned potential": 616, "constitutions ranked by DFT": 64, "forms that DFT began to relax": 18}, "other_forms": [{"form": "[Hf(H₂SiO₄)(H₃SiO₄)(OH)₃]²⁻", "spin": "singlet", "shape": "octahedral", "donors": {"O of H₂SiO₄": 2, "O of H₃SiO₄": 1, "OH": 3}, "the_ligands'_movable_protons_are_on": {"O": 5}, "free_energy_above_it_with_no_outer_waters_kJ_per_mol": {"ωB97M-V": 16.4, "PBE0-D3(BJ)": 16.8, "r²SCAN-D4": 20.0, "LC-ωPBE-D3(BJ)": 14.3}}], "B3LYP-D4_harmonic_wavenumbers_cm⁻¹": "37 42 69 73 90 116 135 141 144 161 165 173 180 192 204 207 215 222 230 244 253 261 304 307 313 316 343 366 382 396 401 408 415 428 442 453 472 499 535 543 593 695 774 776 780 785 800 814 833 870 872 899 912 945 966 1092 1169 1184 1212 3125 3173 3184 3435 3818 3821 3826 3832 3838 3842", "B3LYP-D4_atoms_Å": "Hf 0.000 0.000 0.000; O -1.373 1.656 -0.165; Si -2.888 1.594 -0.713; O -3.718 3.017 -0.638; O -2.858 1.117 -2.294; O -3.781 0.574 0.222; O 1.458 1.337 -0.746; Si 1.257 2.467 -1.869; O 0.197 3.616 -1.329; O 0.719 1.755 -3.259; O 2.593 3.357 -2.242; O -0.594 -0.274 -2.096; O 0.668 0.367 1.922; O 1.107 -1.727 -0.196; O -1.704 -1.005 0.747; H 0.209 0.930 -3.014; H 1.118 -2.237 -1.016; H -3.172 -0.156 0.532; H -0.501 3.147 -0.813; H -0.476 -1.158 -2.469; H 1.449 0.916 2.072; H -3.482 3.703 -1.279; H -1.713 -1.972 0.737; H 3.297 2.917 -2.739; H -2.056 0.532 -2.425", "its_clusters_with_outer_waters": [{"hydrogen_bonds_given_to_the_outer_waters": 6, "hydrogen_bonds_taken_from_them": 11, "ωB97M-V_charge_on_them_e": -0.46, "B3LYP-D4_bonds_to_the_centre_Å": {"O of H₃SiO₄": [2.116, 2.133], "OH": [2.082, 2.103, 2.11, 2.156]}, "ωB97M-V_chemical_potential_less_that_with_no_outer_waters_kJ_per_mol": -30.4}], "the_first_cluster's_B3LYP-D4_atoms_Å": "Hf 0.000 0.000 0.000; O -1.444 1.535 0.194; Si -2.983 1.736 -0.245; O -3.400 3.291 -0.525; O -3.267 0.817 -1.587; O -4.043 1.324 0.955; O 1.246 1.408 -1.009; Si 1.028 2.359 -2.287; O 0.515 3.857 -1.816; O -0.069 1.681 -3.309; O 2.385 2.569 -3.195; O -0.954 -0.360 -1.900; O 0.823 0.470 1.885; O 1.423 -1.485 -0.441; O -1.272 -1.397 0.873; H -0.477 0.851 -2.909; H 1.999 -1.288 -1.194; H -3.943 0.437 1.331; H 0.301 3.942 -0.840; H -0.836 -1.254 -2.259; H 1.633 -0.032 2.080; H -2.917 3.783 -1.239; H -1.454 -1.266 1.819; H 3.162 2.975 -2.729; H -2.461 0.263 -1.826; O 3.566 1.835 0.323; H 3.214 2.314 1.102; H 2.737 1.624 -0.185; O 2.215 2.946 -5.928; H 2.308 2.803 -4.958; H 2.980 2.498 -6.316; O -2.055 4.618 -2.462; H -2.099 5.576 -2.327; H -1.107 4.383 -2.317; O 3.492 -0.867 1.352; H 2.789 -1.191 0.740; H 3.653 0.048 1.039; O -2.454 -3.340 -0.455; H -2.550 -4.103 0.132; H -2.056 -2.615 0.116; O -1.169 -0.192 3.606; H -0.386 0.070 3.052; H -0.799 -0.712 4.334; O -0.061 -3.352 -1.938; H -0.910 -3.443 -1.451; H 0.481 -2.762 -1.364; O -4.092 1.997 -3.987; H -3.799 1.598 -3.138; H -3.260 2.251 -4.442; O 1.844 2.891 2.287; H 1.924 3.077 3.234; H 1.421 1.983 2.217; O -0.213 3.916 0.737; H 0.539 3.686 1.329; H -0.699 3.060 0.628; O -1.665 2.719 -5.237; H -1.040 2.358 -4.560; H -1.493 2.200 -6.036; O 4.436 3.494 -1.685; H 4.326 4.421 -1.423; H 4.212 2.967 -0.877"}], "run_times": ["a search by a learned potential (OrbMol-v2, with a cheap continuum), with single points and forces by B3LYP-D4 in C-PCM water in PySCF, 3 runs (22 to 31 atoms): 309 to 1,060 s each on 16 vCPUs (AMD EPYC, Intel Xeon).", "relaxation of the likeliest forms by B3LYP-D4 in C-PCM water, in PySCF, 4 runs (19 to 22 atoms): 223 to 737 s each on 8 vCPUs (AMD EPYC, Intel Xeon).", "a search by a learned potential (OrbMol-v2, with a cheap continuum and a closed-shell stand-in for the centre), with single points and forces by B3LYP-D4 in C-PCM water in PySCF, 3 runs (22 to 31 atoms): 355 to 776 s each on 16 vCPUs (AMD EPYC, Intel Xeon).", "a search by a learned potential (OrbMol-v2, with a cheap continuum), with single points by B3LYP-D4 in C-PCM water in PySCF, 2 runs (3 to 9 atoms): 18 to 60 s each on 8 vCPUs (AMD EPYC).", "relaxation of the likeliest forms by B3LYP-D4 in C-PCM water, in PySCF, 2 runs (3 to 9 atoms): 17 to 154 s each on 4 vCPUs (AMD EPYC).", "vibrations by B3LYP-D4 in C-PCM water, in PySCF, 2 runs (3 to 9 atoms): 5 to 172 s each on 4 vCPUs (AMD EPYC).", "def2-TZVPD single points in PySCF, in four functionals in SMD water, and in ωB97M-V also in C-PCM and a vacuum, 9 runs (3 to 19 atoms): 11 to 575 s each on 4 vCPUs (AMD EPYC, Intel Xeon).", "vibrations by B3LYP-D4 in C-PCM water, in PySCF, 4 runs (16 to 25 atoms): 306 to 1,274 s each on 16 vCPUs (AMD EPYC, Intel Xeon).", "a search for forms with more bound waters by a learned potential (OrbMol-v2, with a cheap continuum), with single points by B3LYP-D4 in C-PCM water in PySCF, 2 runs (25 to 31 atoms): 94 to 169 s each on 8 vCPUs (Intel Xeon).", "a search of outer waters by a learned potential (OrbMol-v2, with a cheap continuum), 5 runs (45 to 61 atoms): 722 to 1,495 s each on 32 vCPUs (AMD EPYC, Intel Xeon).", "relaxation with outer waters by B3LYP-D4 in C-PCM water, in PySCF, 5 runs (45 to 55 atoms): 342 to 1,556 s each on 16 vCPUs (AMD EPYC, Intel Xeon).", "a search of outer waters by a learned potential (OrbMol-v2, with a cheap continuum), with a closed-shell stand-in for the centre, 2 runs (55 to 61 atoms): 1,241 to 1,775 s each on 32 vCPUs (AMD EPYC).", "vibrations with outer waters by B3LYP-D4 in C-PCM water, in PySCF, 10 runs (45 to 61 atoms): 1,294 to 8,569 s each on 32 vCPUs (AMD EPYC).", "def2-TZVPD single points in PySCF, in three functionals in SMD water, 2 runs (55 to 61 atoms): 814 to 1,076 s each on 32 vCPUs (AMD EPYC).", "def2-TZVPD single points in PySCF, in three functionals in SMD water, 3 runs (45 atoms): 561 to 586 s each on 16 vCPUs (AMD EPYC, Intel Xeon).", "relaxation of the likeliest forms by B3LYP-D4 in C-PCM water, in PySCF, 2 runs (28 atoms): 1,036 to 1,100 s each on 16 vCPUs (AMD EPYC, Intel Xeon).", "def2-TZVPD single points in PySCF, in four functionals in SMD water, and in ωB97M-V also in C-PCM and a vacuum, 6 runs (22 to 28 atoms): 473 to 1,105 s each on 8 vCPUs (AMD EPYC, Intel Xeon).", "relaxation with outer waters by B3LYP-D4 in C-PCM water, in PySCF, 2 runs (61 atoms): 1,399 to 1,708 s each on 32 vCPUs (AMD EPYC)."]}